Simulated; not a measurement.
{"formula": "LaNi3AuGa", "space_group": "P2/m", "property": "Mössbauer parameters", "of": {"nucleus": "197Au"}, "method": {"name": "r²SCAN", "program": "dft", "known_error": "Those of linear gold(I) were 11 to 38% too small, and those of square-planar gold(III) up to 1.9 mm/s off, most of all where the measured one is near zero."}, "notes": ["Spin–orbit coupling is left out, which can move the gradients at and beside Au. In our tests it moved some heavy elements' by next to nothing, and Bi's in Bi₂Se₃ by over half.", "The line was fitted to shifts from −1.47 to +2.45 mm/s, so one outside that range may be further off."], "structure": {"cell": {"a": 4.984, "b": 4.09, "c": 5.324, "beta": 117.64}, "sites": [["La", "1a", 0, 0, 0], ["Ni", "1h", 0.5, 0.5, 0.5], ["Ni", "2m", 0.3093, 0, 0.6148], ["Au", "1e", 0.5, 0.5, 0], ["Ga", "1f", 0, 0.5, 0.5]], "relaxed_in": "r²SCAN", "starting_structure": "a calculated one, made by putting other elements into a structure from the Materials Project or the Crystallography Open Database and relaxing it with the learned potential PET-OMat"}, "values": {"sites": {"Au": {"isomer_shift_mm_per_s": null, "quadrupole_splitting_mm_per_s": -2.84, "Vzz_1e21_V_per_m2": -24.4, "asymmetry": 0.78, "Vzz_axis": "at 21° to its shortest bond (to Ni)"}}}, "ground_state": {"method": "r²SCAN", "program": "dft", "energy_above_hull_meV_per_atom": 34, "magnetic_order": "none"}, "notes_on_the_results": {"notes": ["The parameters are for atoms at rest. Velocities are for the γ ray of 77.3 keV. The splitting has the sign of eQVzz, for the ground level's tabulated quadrupole moment Q of +547 mb (Stone, IAEA, INDC(NDS)-0833, 2021).", "At Au the isomer shift comes out as +4.48 mm/s.", "By Löwdin's projections in the DFT code, Au's d orbitals hold 9.58 electrons, and dxy + dx²−y² − (dxz + dyz)/2 − dz² is +0.03, with z along the axis of Vzz. These counts move charge from anions to cations, so they compare only between sites with like neighbours, and to about 0.03 electron. A positive imbalance makes Vzz more positive, but uneven p orbitals, which aren't counted, often outweigh it.", "The isomer shift is against a source in Pt, from the density at the nucleus by a straight line that is fitted to the measured shifts of 12 sites. It misses those by nearly a fifth of their range, so the shift isn't given as a value."]}, "run_times": {"this_property": ["r²SCAN single point with electric field gradients (6 atoms, 3,900 k-points): 61 s on 16 vCPUs (Intel Xeon).", "r²SCAN single point with electric field gradients on a coarser k-mesh as a check (6 atoms, 2,028 k-points): 2.0 min on 4 vCPUs (Intel Xeon).", "r²SCAN single point (6 atoms, 864 k-points): 55 s on 4 vCPUs (AMD EPYC).", "Together these used 28 vCPU-minutes."]}}